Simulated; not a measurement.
{"formula": "Ca5SnTe6", "space_group": "C2/m", "property": "infrared spectrum", "method": {"name": "r²SCAN+rVV10, from the harmonic vibrations at Γ and the Born charges, with the response to a field in r²SCAN", "program": "our DFT code", "known_error": "In our tests of r²SCAN on 200 measured infrared and Raman lines of 41 crystals, half of the frequencies were within 1.6% and nine in ten within 7%, soft ones worst, but no intensity was compared with a measurement."}, "notes": ["By symmetry, the optical modes are 7Ag + 8Bg, seen in Raman spectra alone; and 7Au + 11Bu, seen in infrared spectra alone.", "Only a few kinds of bond are examined in naming a mode's motion, so it may also stretch others.", "The lines are at their harmonic, transverse frequencies. Stability away from Γ wasn't calculated. Intensities are areas, averaged over directions and for a mole of the formula as it's written. A relative one has the largest as 100, and is null where symmetry forbids the line. Brackets give the direction of the field that is absorbed. Only the main shares of the kinetic energy are given.", "The values leave out spin–orbit coupling.", "The remaining notes are on the crystal's structure and ground state.", "The gap in r²SCAN+rVV10 is typically 20 to 30% too narrow, by our tests."], "caution": "Some of these results are doubtful; see the notes after them.", "values": {"infrared_active_lines": 18, "strongest_line_cm-1": 161, "its_intensity_km_per_mol": 820, "total_intensity_km_per_mol": 3520, "highest_polar_longitudinal_frequency_cm-1": 221, "lines": [{"frequency_cm-1": 65, "symmetry": "Bu (⊥ b)", "relative_intensity": 5, "raman_active": false, "kinetic_energy": "Sn 47%, Te 43%"}, {"frequency_cm-1": 69, "symmetry": "Au (∥ b)", "relative_intensity": 5, "raman_active": false, "kinetic_energy": "Sn 49%, Te 41%"}, {"frequency_cm-1": 70, "symmetry": "Bu (⊥ b)", "relative_intensity": 5, "raman_active": false, "kinetic_energy": "Te 46%, Sn 45%"}, {"frequency_cm-1": 74, "symmetry": "Bg", "relative_intensity": null, "raman_active": true, "kinetic_energy": "Te 80%, Ca 20%"}, {"frequency_cm-1": 75, "symmetry": "Bu (⊥ b)", "relative_intensity": 16, "raman_active": false, "kinetic_energy": "Te 62%, Sn 27%"}, {"frequency_cm-1": 79, "symmetry": "Ag", "relative_intensity": null, "raman_active": true, "kinetic_energy": "Te 82%, Ca 18%"}, {"frequency_cm-1": 81, "symmetry": "Bg", "relative_intensity": null, "raman_active": true, "kinetic_energy": "Te 85%, Ca 15%"}, {"frequency_cm-1": 85, "symmetry": "Bu (⊥ b)", "relative_intensity": 14, "raman_active": false, "kinetic_energy": "Te 84%"}, {"frequency_cm-1": 86, "symmetry": "Au (∥ b)", "relative_intensity": 22, "raman_active": false, "kinetic_energy": "Te 65%, Sn 32%"}, {"frequency_cm-1": 86, "symmetry": "Bg", "relative_intensity": null, "raman_active": true, "kinetic_energy": "Te 92%"}, {"frequency_cm-1": 90, "symmetry": "Bu (⊥ b)", "relative_intensity": 21, "raman_active": false, "kinetic_energy": "Te 58%, Sn 38%"}, {"frequency_cm-1": 91, "symmetry": "Ag", "relative_intensity": null, "raman_active": true, "kinetic_energy": "Te 100%"}, {"frequency_cm-1": 93, "symmetry": "Bg", "relative_intensity": null, "raman_active": true, "kinetic_energy": "Te 98%"}, {"frequency_cm-1": 100, "symmetry": "Ag", "relative_intensity": null, "raman_active": true, "kinetic_energy": "Te 98%"}, {"frequency_cm-1": 100, "symmetry": "Au (∥ b)", "relative_intensity": 0, "raman_active": false, "kinetic_energy": "Te 95%"}, {"frequency_cm-1": 103, "symmetry": "Au (∥ b)", "relative_intensity": 3, "raman_active": false, "kinetic_energy": "Te 93%"}, {"frequency_cm-1": 105, "symmetry": "Ag", "relative_intensity": null, "raman_active": true, "kinetic_energy": "Te 98%"}, {"frequency_cm-1": 114, "symmetry": "Ag", "relative_intensity": null, "raman_active": true, "kinetic_energy": "Te 100%"}, {"frequency_cm-1": 148, "symmetry": "Bu (⊥ b)", "relative_intensity": 6, "raman_active": false, "kinetic_energy": "Ca 95%", "motion": "stretches Ca–Te"}, {"frequency_cm-1": 149, "symmetry": "Au (∥ b)", "relative_intensity": 18, "raman_active": false, "kinetic_energy": "Ca 94%", "motion": "stretches Ca–Te"}, {"frequency_cm-1": 151, "symmetry": "Bg", "relative_intensity": null, "raman_active": true, "kinetic_energy": "Ca 90%", "motion": "stretches Ca–Te"}, {"frequency_cm-1": 155, "symmetry": "Bg", "relative_intensity": null, "raman_active": true, "kinetic_energy": "Ca 90%", "motion": "stretches Ca–Te"}, {"frequency_cm-1": 156, "symmetry": "Bu (⊥ b)", "relative_intensity": 43, "raman_active": false, "kinetic_energy": "Ca 86%", "motion": "stretches Ca–Te"}, {"frequency_cm-1": 161, "symmetry": "Bu (⊥ b)", "relative_intensity": 100, "raman_active": false, "kinetic_energy": "Ca 80%, Te 20%", "motion": "stretches Ca–Te"}, {"frequency_cm-1": 164, "symmetry": "Au (∥ b)", "relative_intensity": 82, "raman_active": false, "kinetic_energy": "Ca 78%, Te 22%", "motion": "stretches Ca–Te"}, {"frequency_cm-1": 166, "symmetry": "Bu (⊥ b)", "relative_intensity": 59, "raman_active": false, "kinetic_energy": "Ca 79%, Te 21%", "motion": "stretches Ca–Te"}, {"frequency_cm-1": 166, "symmetry": "Ag", "relative_intensity": null, "raman_active": true, "kinetic_energy": "Ca 81%, Te 19%", "motion": "stretches Ca–Te"}, {"frequency_cm-1": 171, "symmetry": "Bg", "relative_intensity": null, "raman_active": true, "kinetic_energy": "Ca 80%, Te 20%", "motion": "stretches Ca–Te"}, {"frequency_cm-1": 176, "symmetry": "Au (∥ b)", "relative_intensity": 12, "raman_active": false, "kinetic_energy": "Ca 90%", "motion": "stretches Ca–Te"}, {"frequency_cm-1": 177, "symmetry": "Bu (⊥ b)", "relative_intensity": 14, "raman_active": false, "kinetic_energy": "Ca 91%", "motion": "stretches Ca–Te"}, {"frequency_cm-1": 184, "symmetry": "Ag", "relative_intensity": null, "raman_active": true, "kinetic_energy": "Ca 96%", "motion": "stretches Ca–Te"}, {"frequency_cm-1": 184, "symmetry": "Bg", "relative_intensity": null, "raman_active": true, "kinetic_energy": "Ca 95%", "motion": "stretches Ca–Te"}, {"frequency_cm-1": 211, "symmetry": "Bu (⊥ b)", "relative_intensity": 5, "raman_active": false, "kinetic_energy": "Ca 94%", "motion": "stretches Ca–Te"}]}, "structure": {"cell": {"a": 7.788, "b": 13.488, "c": 7.787, "beta": 109.47}, "sites": [["Ca", "2a", 0, 0, 0], ["Ca", "4g", 0, 0.3348, 0], ["Ca", "4h", 0, 0.1671, 0.5], ["Sn", "2d", 0, 0.5, 0.5], ["Te", "4i", 0.2492, 0, 0.7496], ["Te", "8j", 0.2495, 0.1669, 0.2494]], "relaxed_in": "r²SCAN+rVV10", "starting_structure": "a calculated one from the Alexandria database"}, "ground_state": {"method": "r²SCAN+rVV10", "program": "our DFT code", "energy_above_hull_meV_per_atom": 19, "magnetic_order": "none"}, "repeats": [{"of": "the infrared spectrum", "report": ["Where the record gives no value, any figure that this repeat has for it isn't a value either.", "The force constants were calculated again, by displacements in VASP with r²SCAN+rVV10, on the first calculation's structure, with no atom relaxed again. The highest mode lies at 211 cm⁻¹. The line at 161 cm⁻¹ moves to 161. The strengths rest on Born charges from finite fields in VASP with r²SCAN+rVV10. The strongest line, at 161 cm⁻¹ and of symmetry Bu, has 804 km/mol for each formula unit. All the infrared modes together have 3459, or 8.97 km/mol for each Å³. The strongest has 23% of the whole spectrum's strength. The next, at 164 cm⁻¹, is 82% as strong as the strongest, so a small error could make them change places."]}], "notes_on_the_results": {"notes": ["The second strongest line, at 164 cm⁻¹, is 82% as strong as the strongest, so a small error could make them change places.", "The Born charges, as means over directions and each element's atoms, are 2.40 for Ca, 3.96 for Sn and −2.66 for Te. A line's dipole needn't follow from the mean Born charges, since their principal values run from 1.87 to 2.86 for Ca and from −3.32 to −2.31 for Te."]}, "run_times": {"this_property": ["Our DFT code, r²SCAN+rVV10 finite-difference Γ-point phonons with their ground state (12 atoms, 36 k-points): 1.9 min on 16 vCPUs (AMD EPYC).", "Our DFT code, r²SCAN DFPT permittivity and Born charges with their ground state (12 atoms, 36 k-points, further k-points of its own for the field's response): 25 s on 16 vCPUs (AMD EPYC).", "Together these used 38 vCPU-minutes."]}}